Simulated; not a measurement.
{"formula": "K2TlUBr8", "space_group": "P2/m", "property": "refractive index and optical absorption", "method": {"name": "r²SCAN+U by independent particles, moved to HSE06's gap, without excitons, local fields, phonons or spin–orbit coupling", "program": "dft", "known_error": "We have no test on magnets, and in our tests on 54 other crystals with direct gaps over 1.2 eV, it missed the refractive index measured below the gap by 3% on average."}, "notes": ["In a magnet one shift for all transitions is crude, and those within an ion's own shell, which colour many such crystals, are missing. With Tl and uranium, spin–orbit coupling could lower the edge by anything from almost nothing to about 1.2 eV, and no value from this spectrum is corrected for that. If p, d or f levels of Tl and uranium form a band edge, spin–orbit coupling mixes them, which can brighten a weak or forbidden transition, though not one that parity forbids, and can shrink the spread between polarisations. r²SCAN+U misplaces the f levels of uranium, so the transitions from or to them are unreliable.", "Spin–orbit coupling, which is left out, splits a partly filled f shell, and may change the gap and this spectrum markedly.", "The onsets share the error of HSE06's gap. We have no test on such magnets, and in our tests on four magnetic dioxides of actinides HSE06 missed the measured gap by 0.3 eV on average.", "The remaining notes are on the crystal's structure and ground state.", "The ground state's moments on uranium are the spins alone, without the orbital moments that spin–orbit coupling brings. The real moments on uranium, and their order, may be quite different, or they may vanish.", "In our tests on UO₂, CeO₂ and CeF₃, the gap in r²SCAN+U was about 1 to 3 eV too narrow (against the measured gaps in Chen and Kaltsoyannis, J. Phys. Chem. C 126, 11426, 2022; Lukens et al., Chemical Science, 2023; and Itoh et al., Journal of Luminescence, 2009).", "r²SCAN+U can choose the wrong magnetic order, or give one to a crystal that really has none."], "caution": "Some of these results are doubtful; see the notes after them.", "structure": {"cell": {"a": 7.128, "b": 9.417, "c": 7.043, "beta": 93.85}, "sites": [["K", "2i", 0, 0.2515, 0], ["Tl", "1g", 0.5, 0, 0.5], ["U", "1h", 0.5, 0.5, 0.5], ["Br", "2m", 0.2691, 0, 0.1636], ["Br", "2n", 0.2828, 0.5, 0.16], ["Br", "4o", 0.2746, 0.2798, 0.6313]], "relaxed_in": "r²SCAN+U (U = 1 eV on uranium)", "starting_structure": "a calculated one from the Alexandria database"}, "values": {"refractive_index_at_long_wavelengths": 2.01, "electronic_permittivity": 4.1, "refractive_index_at_589_nm": 1.95, "refractive_index_at_589_nm_by_polarisation": {"at 29° from a": 1.79, "along b": 1.97, "at 33° from c": 2.08}, "birefringence_at_long_wavelengths": 0.57, "birefringence_at_589_nm": 0.29, "abbe_number": null, "onset_of_direct_absorption_at_1_per_μm_eV": 1.07, "onset_above_band_gap_eV": 0.19, "onset_of_direct_absorption_at_10_per_μm_eV": 1.07, "direct_absorption_at_589_nm_per_μm": 3.1, "efficiency_of_an_ideal_solar_cell_0.5_μm_thick_by_direct_absorption_percent": 13.8}, "ground_state": {"method": "r²SCAN+U", "program": "dft", "energy_above_hull_meV_per_atom": 89, "magnetic_order": "antiferromagnetic"}, "notes_on_the_results": {"notes": ["Every transition is moved up by 0.52 eV, which makes the least direct gap 1.07 eV, as in HSE06. The band gap in HSE06 is 0.88 eV, and without phonons nothing is absorbed between the two.", "The transition across r²SCAN+U's least direct gap is weak: its Kane energy 2|p|²/m is 0.12 eV, as a mean over polarisations. No transition at that point up to 3.0 eV higher has a mean Kane energy of 1 eV. But absorption is strong just above that gap, so the transition across the least direct gap doesn't describe the edge.", "Some polarisation reaches 1 per μm at 1.07 eV, and each has done so by 1.99 eV. But they don't all reach it at once until 2.30 eV.", "Up to 8 eV, the mean ε₂, smoothed by 0.1 eV, has 7 peaks, of which the lowest in energy and the most prominent are 3.5 at 1.1 eV, 3.2 at 3.4 eV, 1.4 at 4.7 eV and 4.0 at 6.4 eV.", "Light of 589 nm lies above the direct gap, so the index there is the real part of a complex one, which we haven't tested and which can change fast with the wavelength. The mean index rises by 0.0100 from 656 to 486 nm, for an Abbe number of 94.1, which doesn't count, since the crystal absorbs at or near those wavelengths.", "The mean indices, the absorption, its onsets and the efficiency are from n and k averaged over the three principal polarisations, whose permittivities are the eigenvalues of the complex tensor. The electronic permittivity is the mean of those eigenvalues in the static limit, and so needn't be the mean index squared. At 589 nm the three polarisations have indices of 1.79, 1.97 and 2.08, and coefficients 4πk/λ of 1.9, 0.51 and 6.9 per μm. The onsets that are given for single polarisations are for linear ones, which needn't be these. Where the polarisations differ much, a real film or powder can be far from their mean, depending on its grains' size and orientation.", "Sunlight (AM1.5G) offers 52.1 mA/cm² above the band gap of 0.88 eV, of which a film 500 nm thick on a mirror, with no reflection at its front, absorbs 26.3 by direct transitions. With only the radiative loss of a perfect absorber with that gap, a film's efficiency would be 13.8%.", "At photon energies where a polarisation has a negative ε₁ and an ε₂ under 0.05, it reflects light and hardly absorbs it, so its k counts as zero in the absorption, the onsets and the efficiency.", "The remaining notes are on the crystal's structure and ground state.", "The crystal's relaxation moved far from the starting structure.", "The ground state's band edges with spin–orbit coupling were looked for only at likely k-points, since a full search ended in a higher state. So its gap with that may be too wide."]}, "run_times": {"this_property": ["HSE06 single point with band energies, 2 runs (24 atoms, 8 k-points, bands at 6 k-points, spin-polarised): 10 to 25 min each on 32 vCPUs.", "PBEsol+U single point, 2 runs (24 atoms, 4 k-points, spin-polarised): 13 to 98 s each on 4 vCPUs (AMD EPYC).", "PBEsol+U search for the lowest filling of the orbitals (24 atoms, 4 k-points, spin-polarised, light settings): 1.8 min on 4 vCPUs (AMD EPYC).", "r²SCAN+U single point with independent-particle optics, 2 runs (24 atoms, 48 k-points, spin-polarised): 75 s (1 k-point for the optics, 66 empty bands) and 44 min (181 empty bands, k·p interpolation between the k-points) on 16 vCPUs (AMD EPYC).", "Together these used 31 vCPU-hours."]}}